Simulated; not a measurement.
{"formula": "Cu3V4S8", "space_group": "Cm", "property": "vacancy", "of": {"defect": "V vacancy", "site": ["V", "4b", 0.1092, 0.2765, 0.561], "ends_as": "Cu on V's site, 4.0 Å from a vacancy of Cu", "charge": 0}, "method": {"name": "r²SCAN supercell, relaxed in a fixed cell", "program": "dft", "known_error": "In 25 pure metals the vacancy's energy was 0.3 eV from the measured one on average and up to 1.1 eV off; no alloy or metallic compound was checked, and of magnetic compounds only two oxides, whose O vacancies were 0.3 and 0.9 eV too high."}, "notes": ["It is in a ferromagnetic supercell of 60 atoms that repeats every 10.0 Å.", "In the compound the chemical potential of V is at most its element's, and wherever it is lower, the vacancy costs less by as much.", "An element's sites are numbered in the order in which the structure lists them.", "The remaining notes are on the crystal's structure and ground state.", "Without a U, r²SCAN can turn an insulating sulfide or selenide with moments into a metal, as r²SCAN did GaV₄S₈ in our tests, though most such metals had no gap in HSE06 either.", "r²SCAN can give a metal moments that are too large, or that the real one lacks, and can choose the wrong order."], "caution": "The crystal's structure or ground state is in some doubt; see the notes after the results.", "values": {"formation_energy_with_its_atom_put_in_its_element_eV": 3.09, "the_same_with_no_atom_moved_eV": 4.26, "element_as": "bcc V (space group Im-3m)", "change_of_net_moment_muB": -5.0}, "structure": {"cell": {"a": 12.193, "b": 6.906, "c": 7.264, "beta": 123.8}, "sites": [["Cu", "2a", 0, 0, 0], ["Cu", "4b", 0.2412, 0.2444, 0.0008], ["V", "2a", 0.3554, 0, 0.5824], ["V", "2a", 0.8371, 0, 0.5677], ["V", "4b", 0.1092, 0.2765, 0.561], ["S", "2a", 0.0912, 0, 0.7892], ["S", "2a", 0.1183, 0, 0.3636], ["S", "2a", 0.6056, 0, 0.3193], ["S", "2a", 0.5984, 0, 0.8072], ["S", "4b", 0.3479, 0.2494, 0.8139], ["S", "4b", 0.3691, 0.2474, 0.365]], "relaxed_in": "r²SCAN", "starting_structure": "a measured one from the Crystallography Open Database"}, "ground_state": {"method": "r²SCAN", "program": "dft", "energy_above_hull_meV_per_atom": 73, "magnetic_order": "ferromagnetic", "kind_of_order_is_decided_in_this_method": false}, "notes_on_the_results": {"notes": ["Of the sites that DFT relaxed, the cheapest is V3.", "Relaxing moves the nearest atoms: 6 S by between 0.10 Å inwards and 0.28 Å outwards; 1 Cu by 0.21 Å inwards. One Cu atom moves into the empty site and leaves its own, so the defect is an antisite, 4.0 Å from a vacancy of Cu. The distances that shorten by 0.4 Å or more, to under 3.6 Å, are 1 Cu–S from 4.06 to 2.29 Å, 1 Cu–S from 4.21 to 2.39 Å, 1 Cu–V from 5.18 to 2.98 Å, 1 Cu–S from 5.27 to 2.48 Å, 1 Cu–Cu from 6.38 to 2.79 Å, 1 Cu–V from 4.01 to 3.08 Å and 4 more, which may include new bonds.", "The vacancy is set against the supercell relaxed without it, which lies 0.12 eV under the undistorted crystal. A learned potential (PET-OMat) gave DFT its first guesses, and found no other low minimum by pushing the atoms around this vacancy. The potential also relaxed nearby atoms of other elements into the empty site. Only its lowest result was a further starting structure for DFT, with one Cu moved in from 4.0 Å away, though the nearest Cu lies at 2.7 Å. That led to the lowest form. Its lead over the other forms may include the crystal's own gain. No run began with a new bond between the anions around the site that the Cu left, which might lower the form with the moved Cu. A form with the site still empty could persist behind a barrier, which wasn't calculated. Such a starting structure might lower another site too. Such a search can miss a still lower form. Also relaxed: V2, 0.45 eV higher (its largest move is Cu's 0.29 Å); V3 from its first guess, 0.48 eV higher (its largest move is Cu's 0.30 Å); V1, 0.71 eV higher (its largest move is V's 0.21 Å). Part of that comparison is only on the relaxation's coarser k-points.", "The remaining notes are on the crystal's structure and ground state.", "Its volume ends 6% larger than in the measured structure from which it began, which is beyond the usual error.", "The magnetic order is undecided, since the lowest states are too close to rank with confidence."]}, "run_times": {"this_property": ["The learned potential PET-OMat, relaxations of a supercell with a vacancy (59 atoms, 3 defect positions): 86 s on 16 vCPUs (Intel Xeon).", "r²SCAN relaxation in a fixed cell, 3 runs (59 atoms, 16 k-points, spin-polarised): from 3.6 min to 5.6 min (both of those: 11 steps) on 16 vCPUs, summing to 13 min.", "r²SCAN single point, 5 runs (spin-polarised): from 64 s (15 atoms, 576 k-points) to 6.7 min (59 atoms, 144 k-points) on 16 vCPUs, summing to 15 min.", "r²SCAN single point (15 atoms, 4×4×4 k-mesh, spin-polarised): 32 s on 4 vCPUs (AMD EPYC).", "r²SCAN relaxation in a fixed cell, 2 runs (16 k-points, spin-polarised): 10 min (60 atoms, 8 steps) and 14 min (59 atoms, 11 steps) on 16 vCPUs (Intel Xeon).", "r²SCAN single point, 2 runs (144 k-points, spin-polarised): 4.7 min (60 atoms) and 13 min (59 atoms) on 32 vCPUs (Intel Xeon).", "r²SCAN single point (59 atoms, 16 k-points, spin-polarised): 7.9 min on 4 vCPUs (Intel Xeon).", "Together these used 25 vCPU-hours.", "Its runs, timed or not, include those on the perfect crystal, but not any shared ones behind its element's energy.", "Besides those, the learned potential PET-OMat, relaxations with an atom of another element moved into the empty site: 5 min on 16 vCPUs (Intel Xeon), for 64 vacancies at once."]}}